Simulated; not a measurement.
{"formula": "ScZrGe4", "space_group": "Amm2", "property": "orbital make-up of the electronic states", "method": {"name": "r²SCAN, with Löwdin's projections of the states", "program": "our DFT code", "known_error": "In our tests on 61 crystals, our DFT code and VASP agreed within 0.05 eV on a centre and 1 point on a share nine times in ten, but another choice of orbitals often changes a share by 10 to 60% of itself, and typically moves a centre by 0.1 eV, or by 0.3 for an early metal's d and 0.7 for a metal's p."}, "notes": ["Our DFT code projects the states on free atoms' orbitals, made orthogonal by Löwdin's method, and our own script averages over energy, so counts and shares are approximate.", "A shell's centre is the mean energy of the middle 80% of its filled states, over all its element's atoms, and its marks are the means around their 10% and 90% points. Its count includes its share of the bonds, so a formally empty shell has one too.", "Energies are from the Fermi level, and states are counted down to −17 eV. A shell may have gaps between its marks, so its centre is a mean and needn't be a level. Weight in a distant band can pull a mark far out, and the centre too.", "Densities of states are of both spins, and are converged to about 5%, except beside narrow peaks and in dips. Those at the Fermi level are averaged over about 0.1 eV, so beside a steep edge they take in its tail.", "The rest of the states lies in shells that aren't named, such as most elements' outer s, or in no orbital, as between the atoms. Most metals' empty p shells aren't projected on, so their neighbours' counts and shares take in part of that weight.", "The d shell of Sc is wide enough to take in part of the neighbours' states, so its weight in the filled states and at the Fermi level can be too high."], "values": {"filled_shells": {"Sc 3d": {"electrons_per_atom": 2.0, "centre_eV": -2.07, "lower_mark_eV": -7.0, "upper_mark_eV": -0.4}, "Zr 4d": {"electrons_per_atom": 3.2, "centre_eV": -2.46, "lower_mark_eV": -7.3, "upper_mark_eV": -0.6}, "Ge 4s": {"electrons_per_atom": 1.4, "centre_eV": -8.58, "lower_mark_eV": -11.4, "upper_mark_eV": -3.7}, "Ge 4p": {"electrons_per_atom": 2.8, "centre_eV": -3.28, "lower_mark_eV": -8.3, "upper_mark_eV": -1.0}}, "states_at_the_fermi_level_per_eV_per_atom": 0.27, "mean_states_per_eV_per_atom_in_ranges_from_the_fermi_level": {"−1.5 to 0 eV": 0.47, "−0.3 to 0 eV": 0.28, "0 to 0.3 eV": 0.27, "0 to 1.5 eV": 0.32}, "shares_at_the_fermi_level_percent": {"Ge 4p": 40, "Sc 3d": 27, "Zr 4d": 26, "Ge 4s": 5, "the rest": 3}, "states_at_the_fermi_level_per_eV_per_atom_of_its_element": {"Sc 3d": 0.44, "Zr 4d": 0.42, "Ge 4s": 0.019, "Ge 4p": 0.16}}, "structure": {"cell": {"a": 3.767, "b": 3.827, "c": 15.238}, "sites": [["Sc", "2a", 0, 0, 0], ["Zr", "2b", 0.5, 0, 0.2108], ["Ge", "2a", 0, 0, 0.3558], ["Ge", "2a", 0, 0, 0.6603], ["Ge", "2b", 0.5, 0, 0.5484], ["Ge", "2b", 0.5, 0, 0.854]], "relaxed_in": "r²SCAN", "starting_structure": "a calculated one, made by putting other elements into a structure from the Materials Project or the Crystallography Open Database and relaxing it with the learned potential PET-OMat"}, "ground_state": {"method": "r²SCAN", "program": "our DFT code", "energy_above_hull_meV_per_atom": 0, "magnetic_order": "none"}, "notes_on_the_results": {"notes": ["Within 1.5 eV of the Fermi level the density of states, per eV and atom and averaged over about 0.1 eV, is highest (0.73) at the lower end of that range. Within 1.5 eV of the Fermi level it is lowest (0.18) at +0.45 eV."]}, "run_times": {"this_property": ["Our DFT code, r²SCAN single point with density of states (6 atoms, 10×10×10 k-mesh, 5,508-point k-mesh for the density of states): 46 s on 16 vCPUs (AMD EPYC)."]}}